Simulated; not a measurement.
{"formula": "La3CoGaS7", "space_group": "P6_3", "property": "lattice thermal conductivity", "of": {"temperature_K": 600}, "method": {"name": "the phonons' Boltzmann equation with three-phonon, four-phonon and isotope scattering but none by spins, and wave-like tunnelling between branches, on forces from r²SCAN", "program": "The DFT code, phono3py 4.13 and FourPhonon 1.3, with our own scripts for the force constants", "known_error": "In our tests near 300 K, some in PBEsol, crystals that were too anharmonic for this method or had imaginary modes came out at 0.3 to 4 times the measured value."}, "notes": ["An element's sites are numbered in the order in which the structure lists them.", "Wavevectors q are in the reciprocal axes of the conventional cell.", "The remaining notes are on the crystal's structure and ground state.", "r²SCAN can choose the wrong magnetic order, or give one to a crystal that really has none."], "caution": "Some of these results are doubtful; see the notes after them.", "values": {"conductivity_W_per_m_K": null}, "structure": {"cell": {"a": 10.185, "c": 6.088}, "sites": [["La", "6c", 0.143, 0.3736, 0], ["Co", "2a", 0, 0, 0.2938], ["Ga", "2b", "1/3", "2/3", 0.4202], ["S", "2b", "1/3", "2/3", 0.7873], ["S", "6c", 0.0882, 0.2261, 0.553], ["S", "6c", 0.098, 0.5788, 0.2744]], "relaxed_in": "r²SCAN", "starting_structure": "a measured one from the Crystallography Open Database"}, "ground_state": {"method": "r²SCAN", "program": "dft", "energy_above_hull_meV_per_atom": 3, "magnetic_order": "antiferromagnetic", "kind_of_order_is_decided_in_this_method": false}, "notes_on_the_results": {"notes": ["The conductivity isn't settled, since at 600 K the calculated widths of its phonons are on average 8.3% of their frequencies, and we trust this perturbation theory only up to 8%. The fitted force constants give no imaginary phonon.", "The solution itself came to 0.82 W/(m K), as a mean over directions. That and the figures below may be far off, and count as no values. In our tests, crystals that were too anharmonic mostly came out at 0.4 to 0.9 times their measured conductivities, but CuI at 4 times. The force constants were fitted to the forces in 30 randomly displaced supercells, with Born charges found by perturbation theory with PBEsol+U, on the crystal as relaxed in that, with a U of 3.32 eV on Co.", "By direction, the solution came to 0.75 W/(m K) in the plane of a and b, and 0.96 along c.", "The forces are those of the antiferromagnetic state that was calculated, at 0 K. Its spins then have less symmetry than the crystal, so the fit averages the force constants over their domains, and misses the harmonic forces by 1.2%. Heat that the spins carry is left out, and so is their scattering of phonons. That scattering would lower the lattice's part, above all where the spins are disordered. In our test at 300 K, MnF₂, MnO and MnTe, and NiO and Fe₂O₃ with a U, came out at 0.7 to 1.4 times their measured conductivities, but Cr₂O₃ at 3.4 times.", "The heat capacity is 1.78 MJ/(m³ K). In displacements as large as classical thermal motion's, the cubic forces are 27% of the harmonic ones. The strongest bonds set that figure, which says little of a loosely held atom. Over all the modes, most of which carry little heat, the phonons' widths are on average 8.3% of their frequencies. Four-phonon collisions make 13% of the scattering of those that carry the heat.", "Half of the heat is carried by phonons below 34 cm⁻¹, and nine tenths below 75, in a spectrum that reaches 387 and whose widest gap runs from 295 to 333. Half is carried by free paths of over 20 nm, in modes that hold 0.32% of the heat capacity. Half is carried by phonons that are faster than 2.3 km/s, and half by those that live longer than 5.8 ps. These medians follow whichever modes still carry the heat, so more scattering can raise them.", "By frequency, in steps of 20 cm⁻¹ from zero, the shares of the heat are 22, 42, 20, 6, 2, 1 and 2%, with 4% above 140. By branch, counted from the lowest at each wavevector, the first 6 carry 27, 25, 28, 2, 3 and 1%, and the other 66 together 13%.", "These are the 8 modes with the largest shares of the heat on this mesh of 275 wavevectors, each with its number of equivalent wavevectors, its frequency, speed and lifetime, and their joint share: branch 3 at q = (1/5, 0, 1/11), ×12, 41 cm⁻¹, 3.9 km/s, 5.9 ps, 9.5%; branch 3 at q = (1/5, 0, 0), ×6, 34 cm⁻¹, 3.8 km/s, 8.2 ps, 7.7%; branch 2 at q = (1/5, 0, 1/11), ×12, 24 cm⁻¹, 2.4 km/s, 11 ps, 6.7%; branch 3 at q = (0, 0, 1/11), ×2, 20 cm⁻¹, 4.0 km/s, 31 ps, 6.6%; branch 2 at q = (1/5, 0, 0), ×6, 21 cm⁻¹, 2.4 km/s, 16 ps, 6.2%; branch 1 at q = (1/5, 0, 0), ×6, 19 cm⁻¹, 2.7 km/s, 13 ps, 6.0%; branch 1 at q = (1/5, 0, 1/11), ×12, 19 cm⁻¹, 2.2 km/s, 12 ps, 5.9%; branch 1 at q = (1/5, 0, 2/11), ×12, 26 cm⁻¹, 2.2 km/s, 8.4 ps, 3.3%. The modes nearest Γ also stand for the longer waves that the mesh misses, so their shares, and those of the lowest frequencies, depend on the mesh.", "It would be 10% higher without four-phonon scattering, the same with one isotope of each element, and the same by relaxation times. Tunnelling between modes gives 37% of it, or 0.30 W/(m K), which is left out of the shares of the heat above. Our own correction for the longest sound waves, which phono3py's mesh samples poorly, gives 12% of the conductivity. In grains of 100 nm, whose walls scatter every phonon, it is 0.71 W/(m K), or 87% as much. Of the heat in those grains, tunnelling aside, half is carried below 36 cm⁻¹ and nine tenths below 90, and the lowest three branches carry 76%. With the bulk crystal's tunnelling, the conductivity within such a grain is 0.65 W/(m K) along a, 0.65 along b and 0.83 along c. Tunnelling isn't calculated again for the mean values without four-phonon scattering, with one isotope of each element and in grains, but is held at 0.30 W/(m K).", "By the fitted force constants, the lowest optical mode at Γ is 50 cm⁻¹, moving the atoms mostly perpendicular to c, with 80% of its kinetic energy on La and 16% on S; and the lowest mode of the waves that double the cell, at M, is 39 cm⁻¹, moving the atoms mostly perpendicular to c, with 72% of its kinetic energy on La and 20% on S (11% on S3). Under 40 cm⁻¹ the fit can be off by tens of cm⁻¹, and can hide a weak instability.", "At 600 K its phonons are strongly damped. Heat then also shifts their frequencies, which is left out, and can change the value by a third or more.", "A separate calculation of its harmonic spectrum, by frozen waves, found no imaginary mode at its own wavevectors.", "The remaining notes are on the crystal's structure and ground state.", "The magnetic order is undecided, since the states that were compared may fill their orbitals differently.", "In its magnetic order, a distortion shifts atoms by up to 0.04 Å, which is averaged out in the structure that is given.", "Without a U, the gap in r²SCAN of a compound with moments on an open d shell can be several times too narrow."]}, "run_times": {"this_property": ["Drawing of randomly displaced supercells: 3 s on 4 vCPUs (AMD EPYC).", "r²SCAN single point, 32 runs (spin-polarised): from 2.9 min (144 atoms, 2 k-points) to 13 min (144 atoms, 2×2×2 k-mesh) on 16 vCPUs (AMD EPYC), summing to 3.6 h.", "r²SCAN single point, 2 runs (240 atoms, 2×2×2 k-mesh, spin-polarised): 43 to 48 min each on 32 vCPUs (Intel Xeon).", "PBEsol+U single point, 3 runs (48 atoms, spin-polarised): from 36 s (12 k-points) to 1.7 min (48 k-points) on 16 vCPUs (AMD EPYC), summing to 3.1 min.", "PBEsol+U search for the lowest filling of the orbitals (48 atoms, 4 k-points, spin-polarised, light settings): 2.9 min on 16 vCPUs (AMD EPYC).", "PBEsol+U relaxation (48 atoms, 12 k-points, spin-polarised, 6 steps): 69 s on 16 vCPUs (AMD EPYC).", "PBEsol+U single point with band energies, 2 runs (48 atoms, 48 k-points, spin-polarised): 2.0 min (bands at 21 k-points) and 3.5 min (bands at 46 k-points) on 16 vCPUs (AMD EPYC).", "PBEsol+U DFPT permittivity and Born charges with their ground state (48 atoms, 24 k-points, 64-point k-mesh for the field's response in a reduced basis, spin-polarised): 27 min on 32 vCPUs (AMD EPYC).", "phono3py and FourPhonon, phonon Boltzmann transport with three-phonon scattering and randomly sampled four-phonon processes, after a fit of force constants to given forces (24 atoms, 275 three-phonon q-points): 3.6 min on 16 vCPUs (Intel Xeon).", "Together these used 125 vCPU-hours."]}}